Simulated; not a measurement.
{"formula": "RhZn6", "space_group": "Cmmm", "property": "plasma frequency and Fermi velocity", "method": {"name": "r²SCAN", "program": "The DFT code and BoltzTraP2 26.3.1", "known_error": "In our tests on 28 metals, its plasma frequencies missed the measured ones by 13% in the median and were mostly too high, most of all in the magnets Fe and FeSn, at 1.7 and 2.6 times the measured."}, "notes": ["BoltzTraP2 interpolated the bands from 336 irreducible k-points. The sums over the Fermi surface are at 300 K, without spin–orbit coupling. The plasma frequency is Drude's, unscreened. All electrons are taken to have one mean free path λ, which isn't calculated. Correlations that make electrons heavier are left out."], "structure": {"cell": {"a": 6.524, "b": 7.987, "c": 3.962}, "sites": [["Rh", "2a", 0, 0, 0], ["Zn", "4e", 0.25, 0.25, 0], ["Zn", "4h", 0.3, 0, 0.5], ["Zn", "4j", 0, 0.2139, 0.5]], "relaxed_in": "r²SCAN", "starting_structure": "a calculated one, made by putting other elements into a structure from the Materials Project or the Crystallography Open Database and relaxing it with the learned potential PET-OMat"}, "values": {"plasma_frequency_eV": 5.6, "rms_fermi_velocity_1e5_m_per_s": 7.26, "resistivity_times_mean_free_path_1e-16_ohm_m2": 12.1, "lowest_plasma_frequency_eV": 4.96, "highest_plasma_frequency_eV": 6.03, "resistivity_times_mean_free_path_along_best_axis_1e-16_ohm_m2": 11.3, "resistivity_times_mean_free_path_along_worst_axis_1e-16_ohm_m2": 13.9}, "ground_state": {"method": "r²SCAN", "program": "dft", "energy_above_hull_meV_per_atom": 40, "magnetic_order": "none"}, "notes_on_the_results": {"notes": ["The plasma frequency is 6.03 eV along c, 5.76 along b and 4.96 along a, with a root mean square of 5.60. On their own k-mesh, these sums have 0.34 states per eV and atom at the Fermi level.", "The resistivity times λ is 11.3 × 10⁻¹⁶ Ω m² along c, 11.5 along b and 13.9 along a, with a harmonic mean of 12.1."]}, "run_times": {"this_property": ["r²SCAN single point with band energies (7 atoms, 448 k-points, bands at 128 k-points): 15 s on 4 vCPUs (AMD EPYC).", "r²SCAN single point with band energies, 2 runs (7 atoms, 448 k-points): 8 s (bands at 320 k-points) and 9 s (bands at 336 k-points) on 16 vCPUs (AMD EPYC).", "BoltzTraP2, band interpolation and Boltzmann transport, 2 runs (7 atoms, 5 bands): 9 s (128 irreducible k-points) and 9 s (336 irreducible k-points) on 4 vCPUs (AMD EPYC).", "Together these used 6.7 vCPU-minutes."]}}